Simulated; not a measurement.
{"material": "amorphous C₅₆H₄₄ at 1.587 g/cm³", "family": "covalent amorphous films", "design": {"base": "C", "second": "H", "second_percent": 44, "third": null, "third_percent": 0, "fourth": null, "fourth_percent": 0, "packing": 66}, "nominal_atomic_percent": {"C": 56.0, "H": 44.0}, "method": "One cell of this glass, which learned potentials quenched from the melt and DFT then relaxed. One cell's values scatter about the glass's. Springs hindered gas molecules from forming while it was hot, and where there is Si they also hinder any O from bonding to C or H. The density is an input. So fast a quench leaves far more dangling bonds than a real film has, and the composition may really crystallise or unmix. VASP then calculated the cells in r²SCAN+rVV10 at one k-point, without spin. A cell counts as relaxed if no force is over 0.15 eV/Å. A learned potential proposes how the ions follow a strain or a field, and directions in which it slides are pinned. That can leave one cell's modulus a fifth too high. The moduli are Voigt's averages, an upper bound. Neighbours are counted within 0.4 Å of the sum of their covalent radii but not across four-membered rings, and their means are over the atoms other than hydrogen. The mean bond length averages each kind of bond's median, and leaves out bonds to hydrogen. The formation energy is from the elements' crystals and molecules, whose runs had their own cutoff and k-meshes, with no correction. The electrons' responses are plain r²SCAN's. The spectrum is of independent electrons on a finer mesh, with the empty bands raised by HSE06's shift. The index is at 633 nm, from ε∞ in a finite field, with that spectrum's dispersion. A defect's absorption can pull a cell's index below √ε∞.", "check_against_measurements": {"summary": "Against measurements on deposited films, at their measured densities, this method's mean error, and its root-mean-square error in a change, were: Young's modulus 15% high and 31% (9 cases, and 4 with no value); index 31% high and 76% (10 cases, and 7 with no value); dielectric constant κ 4% low and 23% (13 cases, and 1 with no value). Over amorphous materials of all sorts, they were 1% high and 2% for 50 bond lengths, and 1% high and 13% for 53 coordination numbers. The index did no better than predicting no change. No formation energy or thermal conductivity was compared.", "properties": {"Young's modulus": {"bar": "missed, with an error in a change of 31%, against a bar of 22% and 143% for predicting no change", "least_change_taken_as_resolved": "37%"}, "dielectric constant κ": {"bar": "missed, with an error in a change of 23%, against a bar of 15% and 40% for predicting no change", "least_change_taken_as_resolved": "27%"}, "mean bond length": {"bar": "missed, with an error in a change of 2.7% among films, against a bar of 2% and 22% for predicting no change", "least_change_taken_as_resolved": "4%"}, "mean coordination number": {"bar": "missed, with an error in a change of 13% (15% among films), against a bar of 10% and 69% for predicting no change", "least_change_taken_as_resolved": "17%"}}, "failed": {"refractive index": "an error in a change of 76%, against a bar of 3.5% and 18% for predicting no change"}}, "atoms_in_the_cell": {"C": 82, "H": 64}, "density_g_per_cm3": 1.587, "youngs_modulus_gpa": 60.919, "mean_coordination": 3.293, "mean_bond_length_angstrom": 1.447, "formation_energy_ev_per_atom": 0.084, "pressure_gpa": 2.713, "bulk_modulus_gpa": 52.45, "shear_modulus_gpa": 23.315, "failures": [], "structure_from_the_learned_potential": {"cubic_cell_side_angstrom": 10.317, "positions_angstrom": {"C": [[7.141, 8.27, 3.49], [7.256, 9.055, 4.748], [3.498, 8.571, 2.316], [3.146, 3.173, 0.426], [7.72, 1.556, 8.579], [3.649, 9.042, 8.629], [5.171, 5.647, 6.549], [5.132, 8.862, 8.728], [3.963, 4.762, 4.653], [1.625, 0.036, 4.322], [0.618, 3.341, 7.939], [5.536, 0.914, 9.595], [5.202, 4.666, 3.995], [6.506, 0.285, 6.422], [7.789, 4.44, 4.031], [5.735, 1.173, 7.072], [5.977, 1.393, 0.678], [4.123, 0.694, 2.329], [1.532, 4.583, 6.051], [9.315, 1.841, 1.952], [0.291, 5.62, 0.517], [3.745, 7.538, 6.725], [8.176, 8.76, 2.519], [3.227, 10.032, 2.462], [1.764, 10.222, 2.819], [2.155, 7.92, 2.226], [6.272, 9.841, 5.231], [5.536, 0.529, 1.871], [3.196, 8.718, 7.245], [5.85, 3.18, 8.544], [0.496, 9.028, 0.85], [5.299, 5.0, 2.657], [8.589, 8.099, 1.443], [9.107, 4.618, 4.836], [0.103, 4.71, 3.991], [5.721, 7.745, 8.098], [4.245, 6.026, 0.714], [5.392, 5.813, 0.019], [4.886, 6.932, 7.22], [6.528, 5.313, 0.644], [4.416, 1.633, 6.563], [0.042, 8.388, 8.367], [10.144, 5.294, 2.686], [3.959, 4.952, 6.075], [6.226, 1.725, 8.414], [8.817, 5.756, 5.774], [6.453, 4.385, 4.789], [7.791, 4.613, 2.663], [7.877, 8.386, 9.037], [1.1, 1.324, 4.832], [1.671, 1.379, 9.904], [4.171, 5.597, 2.041], [2.358, 9.529, 6.532], [9.62, 8.523, 0.501], [5.945, 9.825, 9.306], [6.398, 5.347, 5.967], [7.716, 6.236, 7.868], [9.399, 4.929, 0.588], [6.539, 4.915, 1.961], [7.626, 5.903, 6.415], [2.119, 9.39, 5.14], [1.853, 3.553, 8.662], [9.463, 3.715, 6.023], [1.058, 8.967, 2.232], [2.747, 4.771, 6.756], [9.887, 2.693, 8.564], [2.956, 5.707, 2.738], [9.305, 8.075, 9.413], [9.028, 4.834, 1.952], [1.921, 6.599, 2.215], [8.192, 0.462, 9.223], [8.518, 2.909, 6.625], [2.632, 4.776, 8.25], [2.218, 2.744, 9.682], [7.328, 9.64, 9.333], [1.401, 5.221, 4.713], [7.088, 7.486, 8.351], [0.436, 3.909, 6.645], [0.707, 5.932, 1.823], [8.612, 9.017, 5.388], [2.753, 5.111, 3.963], [8.688, 2.421, 7.924]], "H": [[3.817, 1.701, 2.601], [8.764, 1.851, 2.892], [7.623, 2.653, 6.091], [0.872, 1.352, 0.331], [6.138, 8.344, 3.068], [5.743, 9.805, 1.631], [1.774, 2.149, 4.572], [0.137, 1.56, 4.375], [2.457, 0.752, 0.009], [1.279, 0.92, 8.999], [3.636, 1.587, 7.328], [8.097, 7.166, 1.191], [9.988, 2.415, 9.597], [0.818, 5.883, 9.934], [6.235, 3.584, 9.471], [3.289, 7.109, 5.847], [8.765, 6.217, 8.135], [9.543, 0.821, 1.655], [7.06, 1.399, 0.702], [7.464, 0.087, 6.877], [10.132, 7.911, 7.417], [2.52, 8.505, 4.663], [9.686, 6.226, 6.22], [1.986, 0.094, 7.034], [0.318, 3.656, 3.767], [8.536, 8.72, 6.432], [5.314, 9.879, 4.723], [5.424, 6.023, 9.288], [0.14, 9.452, 8.162], [6.322, 3.372, 5.201], [7.427, 5.281, 0.066], [3.347, 10.04, 8.911], [0.967, 1.342, 5.91], [4.085, 8.179, 3.158], [4.446, 2.684, 6.269], [6.249, 3.757, 7.718], [6.196, 0.788, 2.706], [3.163, 8.357, 9.342], [4.086, 1.055, 5.703], [1.383, 0.82, 2.373], [4.111, 8.354, 1.435], [5.671, 2.425, 0.84], [0.267, 8.637, 2.902], [9.33, 6.993, 9.552], [1.013, 8.018, 8.689], [3.848, 3.928, 0.116], [8.919, 4.501, 10.044], [7.269, 5.37, 8.364], [7.315, 7.205, 3.688], [9.257, 0.321, 9.324], [2.571, 3.599, 1.257], [10.229, 2.421, 2.057], [8.606, 9.727, 2.749], [3.607, 4.829, 8.716], [9.092, 9.999, 5.375], [4.465, 1.058, 9.484], [1.251, 6.308, 4.871], [1.205, 9.265, 0.069], [2.089, 5.686, 8.534], [4.771, 3.294, 8.537], [3.689, 2.329, 0.816], [3.359, 6.428, 0.239], [9.269, 8.313, 4.88], [8.708, 2.316, 1.191]]}}, "structure_relaxed_by_dft": {"cubic_cell_side_angstrom": 10.317, "positions_angstrom": {"C": [[7.0, 8.225, 3.385], [7.24, 9.025, 4.63], [3.488, 8.554, 2.416], [3.189, 3.182, 0.386], [7.731, 1.541, 8.555], [3.618, 9.042, 8.672], [5.163, 5.685, 6.521], [5.112, 8.88, 8.749], [3.986, 4.76, 4.615], [1.68, 0.056, 4.347], [0.616, 3.359, 7.926], [5.522, 0.946, 9.573], [5.222, 4.661, 3.957], [6.541, 0.238, 6.386], [7.817, 4.461, 4.003], [5.766, 1.132, 7.033], [5.948, 1.451, 0.656], [4.068, 0.714, 2.281], [1.545, 4.606, 6.037], [9.203, 1.609, 2.492], [0.287, 5.575, 0.454], [3.707, 7.545, 6.754], [7.877, 8.759, 2.291], [3.21, 10.028, 2.485], [1.747, 10.213, 2.843], [2.138, 7.9, 2.249], [6.278, 9.784, 5.202], [5.492, 0.586, 1.849], [3.152, 8.726, 7.289], [5.885, 3.177, 8.484], [0.491, 9.041, 0.871], [5.328, 4.979, 2.611], [8.668, 8.015, 1.525], [9.127, 4.632, 4.829], [0.13, 4.689, 3.974], [5.709, 7.771, 8.107], [4.271, 6.042, 0.684], [5.426, 5.84, 10.311], [4.859, 6.949, 7.223], [6.571, 5.352, 0.617], [4.449, 1.596, 6.509], [0.027, 8.407, 8.382], [10.181, 5.213, 2.637], [3.971, 4.997, 6.035], [6.236, 1.707, 8.376], [8.822, 5.785, 5.744], [6.482, 4.466, 4.749], [7.83, 4.568, 2.615], [7.865, 8.416, 9.052], [1.419, 1.443, 4.817], [1.588, 1.457, 10.02], [4.198, 5.592, 2.006], [2.316, 9.535, 6.574], [9.621, 8.522, 0.525], [5.924, 9.842, 9.336], [6.407, 5.402, 5.942], [7.718, 6.272, 7.859], [9.422, 4.846, 0.519], [6.575, 4.906, 1.922], [7.628, 5.929, 6.405], [2.015, 9.363, 5.188], [1.843, 3.587, 8.662], [9.475, 3.719, 6.001], [1.043, 8.953, 2.261], [2.747, 4.796, 6.728], [9.884, 2.7, 8.539], [2.973, 5.689, 2.695], [9.29, 8.098, 9.431], [9.072, 4.695, 1.895], [1.926, 6.572, 2.178], [8.191, 0.476, 9.256], [8.531, 2.884, 6.582], [2.65, 4.786, 8.23], [2.186, 2.79, 9.702], [7.307, 9.654, 9.378], [1.419, 5.221, 4.68], [7.075, 7.519, 8.341], [0.429, 3.933, 6.637], [0.712, 5.88, 1.785], [8.658, 9.019, 5.123], [2.77, 5.102, 3.928], [8.698, 2.392, 7.878]], "H": [[3.706, 1.722, 2.475], [8.577, 1.804, 3.366], [7.64, 2.618, 6.036], [0.819, 1.511, 0.483], [5.943, 8.272, 3.111], [5.715, 9.858, 1.623], [2.07, 2.161, 4.298], [0.389, 1.722, 4.576], [2.375, 0.822, 0.121], [1.139, 0.961, 9.157], [3.672, 1.605, 7.284], [8.617, 6.931, 1.614], [9.945, 2.461, 9.586], [0.801, 5.884, 9.872], [6.257, 3.586, 9.422], [3.242, 7.13, 5.87], [8.77, 6.254, 8.129], [9.572, 0.588, 2.516], [7.035, 1.462, 0.688], [7.508, 0.038, 6.835], [10.096, 7.944, 7.424], [2.231, 8.395, 4.743], [9.685, 6.309, 6.148], [1.968, 0.123, 7.063], [0.344, 3.621, 3.825], [8.712, 8.902, 6.208], [5.28, 9.79, 4.762], [5.457, 6.04, 9.259], [0.137, 9.478, 8.189], [6.384, 3.464, 5.208], [7.486, 5.377, 0.06], [3.298, 10.035, 8.978], [1.557, 1.586, 5.886], [3.991, 8.205, 3.332], [4.507, 2.631, 6.153], [6.322, 3.738, 7.664], [6.135, 0.858, 2.7], [3.159, 8.331, 9.383], [4.104, 0.982, 5.677], [1.366, 0.809, 2.389], [4.172, 8.301, 1.597], [5.65, 2.49, 0.81], [0.239, 8.626, 2.926], [9.309, 7.011, 9.567], [1.0, 8.019, 8.692], [3.86, 3.964, 0.064], [8.896, 4.476, 9.97], [7.279, 5.404, 8.368], [7.253, 7.169, 3.557], [9.252, 0.335, 9.416], [2.655, 3.544, 1.276], [10.03, 2.317, 2.472], [7.887, 9.838, 2.177], [3.636, 4.805, 8.682], [9.175, 9.955, 4.877], [4.448, 1.092, 9.442], [1.268, 6.312, 4.826], [1.2, 9.31, 0.095], [2.155, 5.725, 8.533], [4.805, 3.308, 8.448], [3.763, 2.323, 0.699], [3.381, 6.443, 0.21], [9.227, 8.208, 4.661], [8.617, 1.77, 1.587]]}}, "run_times": ["melt and quenches on learned NEPs in LAMMPS, and an anneal on PET-MAD-S 1.6, 6 runs (145 to 146 atoms): 10,347 to 11,283 s each on 4 vCPUs (AMD EPYC).", "r²SCAN+rVV10 relaxation in VASP, 6 runs (145 to 146 atoms): 604 to 2,866 s each on 16 vCPUs (AMD EPYC).", "r²SCAN response to a field in VASP, with no result, 3 runs: 56 to 76 s each on 16 vCPUs (AMD EPYC, Intel Xeon).", "r²SCAN+rVV10 elastic constants in VASP, 6 runs (145 to 146 atoms): 811 to 1,152 s each on 16 vCPUs (AMD EPYC).", "HSE06 levels in VASP, 4 runs (145 to 146 atoms): 75 to 503 s each on 16 vCPUs (AMD EPYC).", "r²SCAN optical spectrum in VASP, 4 runs (145 to 146 atoms): 365 to 420 s each on 16 vCPUs (AMD EPYC).", "r²SCAN response to a field in VASP (146 atoms): 817 s on 16 vCPUs (AMD EPYC).", "r²SCAN+rVV10 force constants in VASP (146 atoms): 569 s on 16 vCPUs (AMD EPYC)."]}